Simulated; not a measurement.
{"formula": "Ga2SeS2", "space_group": "Imm2", "property": "Seebeck coefficient against doping and temperature", "of": {"carriers": "holes"}, "method": {"name": "Boltzmann equation at a constant relaxation time, on HSE06's bands with spin–orbit coupling, as our own script fitted them to its levels and r²SCAN's", "program": "The DFT code and BoltzTraP2 26.3.1", "known_error": "In our only tests with gaps over 1 eV in r²SCAN, on three oxides and TiCoSb, whose gaps reach 2.2 eV, it fell short of all 14 measured coefficients, typically by a third."}, "notes": ["BoltzTraP2 interpolated the bands from 273 k-points that symmetry leaves distinct, and misses further points near the edges by about 1 meV.", "Each mass is that of one parabolic band with as many holes and the same conductivity or Seebeck coefficient.", "While one sign of carrier conducts, the coefficient depends on how the relaxation time changes with energy, and not on its length. The second set of values has scattering in proportion to the density of states, which in doped crystals missed measurements by more, nearly always falling short, and sometimes had the wrong sign.", "Doping only moves the Fermi level in the static crystal's bands, which is crude at 10²¹ per cm³. Phonon drag and polarons are left out, and whether the crystal can be so doped or so heated isn't calculated.", "The remaining notes are on the crystal's structure and ground state.", "The gap in r²SCAN is typically 20 to 30% too narrow, by our tests."], "caution": "Some of these results are doubtful; see the notes after them.", "structure": {"cell": {"a": 3.703, "b": 11.458, "c": 5.411}, "sites": [["Ga", "4d", 0, 0.1619, 0], ["Se", "2a", 0, 0, 0.2591], ["S", "4d", 0, 0.3308, 0.2391]], "relaxed_in": "r²SCAN", "starting_structure": "a calculated one, made by putting other elements into a structure from the Materials Project or the Crystallography Open Database and relaxing it with the learned potential PET-OMat"}, "values": {"net_doping_per_cm3": [1e+18, 1e+19, 1e+20, 1e+21], "seebeck_coefficient_microvolt_per_K": {"300 K": [546, 349, 168, 54], "600 K": [646, 448, 256, 95], "900 K": [698, 500, 304, 122]}, "seebeck_coefficient_with_scattering_by_density_of_states_microvolt_per_K": {"300 K": [487, 292, 117, 27], "600 K": [583, 386, 197, 76], "900 K": [648, 451, 259, 116]}, "seebeck_coefficient_by_axis_microvolt_per_K": {"a": {"300 K": [548, 351, 170, 58], "600 K": [651, 454, 262, 100], "900 K": [704, 506, 310, 127]}, "b": {"300 K": [526, 329, 143, 5], "600 K": [598, 399, 204, 21], "900 K": [633, 434, 236, 40]}, "c": {"300 K": [539, 343, 159, 17], "600 K": [618, 420, 225, 33], "900 K": [650, 452, 254, 49]}}, "conductivity_over_relaxation_time_1e18_per_ohm_m_s": {"300 K": [0.036, 0.36, 3.6, 33], "600 K": [0.035, 0.35, 3.5, 31], "900 K": [0.033, 0.33, 3.3, 30]}, "conductivity_over_relaxation_time_by_axis_1e18_per_ohm_m_s": {"a": {"300 K": [0.092, 0.92, 9.2, 90], "600 K": [0.091, 0.91, 9.1, 87], "900 K": [0.089, 0.89, 8.8, 84]}, "b": {"300 K": [0.0084, 0.083, 0.77, 3.1], "600 K": [0.0062, 0.061, 0.57, 2.7], "900 K": [0.0045, 0.044, 0.41, 2.2]}, "c": {"300 K": [0.0087, 0.086, 0.84, 5.5], "600 K": [0.0074, 0.074, 0.71, 4.4], "900 K": [0.0059, 0.058, 0.56, 3.5]}}, "undoped_seebeck_coefficient_microvolt_per_K": {"900 K": -463}, "undoped_seebeck_coefficient_with_scattering_by_density_of_states_microvolt_per_K": {"900 K": -903}, "undoped_seebeck_coefficient_by_axis_microvolt_per_K": {"a": {"900 K": -117}, "b": {"900 K": -878}, "c": {"900 K": -903}}, "undoped_conductivity_over_relaxation_time_1e18_per_ohm_m_s": {"900 K": 0.00021}, "undoped_conductivity_over_relaxation_time_by_axis_1e18_per_ohm_m_s": {"a": {"900 K": 0.00035}, "b": {"900 K": 0.00011}, "c": {"900 K": 0.00017}}, "undoped_carriers_of_each_sign_per_cm3": {"900 K": 1600000000000000.0}, "fermi_level_below_the_valence_band_top_eV": {"300 K": [-0.1, -0.04, 0.04, 0.21], "600 K": [-0.25, -0.13, 0.0, 0.2], "900 K": [-0.43, -0.25, -0.07, 0.18]}, "conductivity_mass_in_electron_masses": {"300 K": [0.77, 0.78, 0.78, 0.86], "600 K": [0.81, 0.81, 0.81, 0.9], "900 K": [0.85, 0.85, 0.86, 0.94]}, "seebeck_mass_in_electron_masses": {"300 K": [1.5, 1.5, 1.6, 1.8], "600 K": [1.6, 1.6, 1.7, 1.7], "900 K": [1.6, 1.6, 1.6, 1.5]}, "highest_power_factor_over_relaxation_time_1e10_W_per_m_K2_s": {"300 K": 11, "600 K": 32, "900 K": 48}, "doping_at_that_power_factor_per_cm3": {"300 K": 4e+20, "600 K": 5e+20, "900 K": 6e+20}, "seebeck_coefficient_at_that_power_factor_microvolt_per_K": {"300 K": 93, "600 K": 138, "900 K": 162}, "with_a_coefficient_of_at_least_100_microvolt_per_K": {"highest_power_factor_over_relaxation_time_1e10_W_per_m_K2_s": {"300 K": 11}, "doping_at_that_power_factor_per_cm3": {"300 K": 3e+20}, "seebeck_coefficient_at_that_power_factor_microvolt_per_K": {"300 K": 100}}, "gap_of_these_bands_eV": 1.66}, "ground_state": {"method": "r²SCAN", "program": "dft", "energy_above_hull_meV_per_atom": 15, "magnetic_order": "none"}, "notes_on_the_results": {"notes": ["The bands are r²SCAN's, corrected by a fit to HSE06's own levels at 62 k-points. Near the edges the fit misses a point that is left out of it by about 1 meV, on average.", "The bands have a gap of 1.66 eV, against a gap of 1.12 eV in r²SCAN with spin–orbit coupling.", "Within 0.3 eV of their top, the valence bands have maxima at the zone-boundary point k = (0, 1, 0) (one valley). Here k is in the reciprocal axes of the conventional cell. Valleys with a barrier of under 15 meV between them count as one.", "The undoped values hang on the gap, and the coefficient above all on the assumption that electrons and holes have the same relaxation time. At 900 K they hold only for a perfect crystal, since a real one's defects can outnumber so few carriers. At 900 K the coefficient can be tens of μV/K off, since the sums count no state over 18 kT from the Fermi level. At 300 and 600 K the gap is too wide for the sums to give them.", "The values without an axis are for grains of all orientations side by side. It can conduct under 5% as well along b and along c as it does at best, so the coefficient there is of little use.", "The highest power factor is sought among the dopings of 10¹⁷ to 10²¹ per cm³ that give the coefficient the carriers' own sign, and leave the Fermi level within 0.5 eV of the gap. At 300 K its coefficient is under 100 μV/K in size, so the carriers' own conduction of heat would leave a poor thermoelectric.", "The remaining notes are on the crystal's structure and ground state.", "The crystal lies 15 meV per atom above another structure of this formula, one built by analogy with a form of Ga₂TeS₂, in space group I4_1md."]}, "run_times": {"this_property": ["r²SCAN+SOC single point with band energies, 3 runs (5 atoms, 72 k-points): from 9 s (bands at 65 k-points) to 26 s (bands at 114 k-points) on 16 vCPUs (Intel Xeon), summing to 54 s.", "r²SCAN+SOC single point with band energies, 3 runs (5 atoms, 72 k-points): from 20 s (bands at 4 k-points) to 29 s (bands at 21 k-points) on 4 vCPUs (Intel Xeon), summing to 76 s.", "Gaussian-process model of a hybrid's correction to the bands, 3 runs: 1 to 2 s each on 4 vCPUs, summing to 5 s.", "HSE06+SOC single point with band energies, 2 runs (5 atoms, 72 k-points, light settings): 55 s (bands at 23 k-points) and 99 s (bands at 18 k-points) on 16 vCPUs.", "BoltzTraP2, band interpolation and Boltzmann transport (5 atoms, 8 bands, 273 irreducible k-points): 27 s on 4 vCPUs (AMD EPYC).", "BoltzTraP2, band interpolation and search for valleys (5 atoms, 8 bands, 273 irreducible k-points): 20 s on 4 vCPUs (AMD EPYC).", "Together these used 64 vCPU-minutes."]}}